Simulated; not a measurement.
{"formula": "Na2Mn3O7", "space_group": "P-1", "property": "band gap and magnetic moments under pressure", "method": {"name": "r²SCAN+U (U = 1.7 eV on Mn), from cells of slightly less and more volume with the shape and atoms relaxed, at 0 K", "program": "dft", "known_error": "In our tests of r²SCAN on nine mostly stiff crystals without moments, the gap's dE/d ln V was on average 1.0 eV from the measured one and its dE/dP 7 meV per GPa, though a soft crystal's error per GPa can be many times that, and those tests say nothing of a magnet's slopes."}, "notes": ["The remaining notes are on the crystal's structure and ground state.", "In our tests on oxides, the gap in r²SCAN with a U missed measured ones by 0.5 eV on average, and was about as often too wide as too narrow.", "r²SCAN+U can choose the wrong magnetic order, or give one to a crystal that really has none."], "caution": "The crystal's structure or ground state is in some doubt; see the notes after the results.", "values": {"gap_slope_with_pressure_meV_per_GPa": 30.0, "gap_slope_with_log_volume_eV": -2.48, "least_direct_gap_slope_with_log_volume_eV": -2.4, "log_moment_slope_with_log_volume": 0.29, "hydrostatic_bulk_modulus_GPa": 82.5}, "structure": {"cell": {"a": 6.7, "b": 6.739, "c": 7.552, "alpha": 103.6, "beta": 109.24, "gamma": 111.29}, "sites": [["Na", "2i", 0.1637, 0.1721, 0.4362], ["Na", "2i", 0.2387, 0.3139, 0.0225], ["Mn", "2i", 0.1423, 0.6399, 0.4193], ["Mn", "2i", 0.2793, 0.7808, 0.8584], ["Mn", "2i", 0.4232, 0.9206, 0.279], ["O", "2i", 0.0469, 0.356, 0.2216], ["O", "2i", 0.1132, 0.8006, 0.2536], ["O", "2i", 0.1894, 0.5105, 0.6337], ["O", "2i", 0.2372, 0.9144, 0.6529], ["O", "2i", 0.3703, 0.6816, 0.0635], ["O", "2i", 0.3771, 0.0563, 0.0855], ["O", "2i", 0.4714, 0.7927, 0.4815]], "relaxed_in": "r²SCAN+U (U = 1.7 eV on Mn)", "starting_structure": "a calculated one from the Materials Project"}, "ground_state": {"method": "r²SCAN+U", "program": "dft", "energy_above_hull_meV_per_atom": 0, "band_gap_eV": 2.09, "magnetic_order": "ferromagnetic", "kind_of_order_is_decided_in_this_method": false}, "notes_on_the_results": {"notes": ["With 2% less and more volume (steps of 0.02 in ln V), and the shape and atoms relaxed, in the same magnetic order, the pressure changes by +1.72 and −1.58 GPa, which is a bulk modulus of 82.5 GPa. Each 1% of volume changes a by 0.74%, b by 0.24% and c by 0.26%, and the angles too.", "The r²SCAN+U gap changes by +50 meV when squeezed and by −49 meV when stretched, so dE/d ln V is −2.48 eV and dE/dP is 30.0 meV per GPa.", "The least direct gap changes by +49 meV when squeezed and by −47 meV when stretched, so its dE/d ln V is −2.40 eV and its dE/dP is 29.1 meV per GPa.", "The integral of the spin density's size, which is 0.81 μB per atom, changes by −0.56% when squeezed and by +0.59% when stretched, so d ln m/d ln V is 0.29. The net moment doesn't change.", "The remaining notes are on the crystal's structure and ground state.", "The magnetic order is undecided, since the lowest states are too close to rank with confidence.", "The gap depends on the order: in r²SCAN+U and on the same k-points, another state, with opposed spins and no net moment, has a gap that is 0.09 eV wider."]}, "run_times": {"this_property": ["r²SCAN+U relaxation in a fixed cell, 11 runs (24 atoms, 150 k-points, spin-polarised): from 32 s (1 step) to 88 s (4 steps) on 16 vCPUs (AMD EPYC), summing to 12 min.", "r²SCAN+U single point with band energies, 3 runs (24 atoms, 150 k-points, spin-polarised): from 35 s (bands at 72 k-points) to 42 s (bands at 74 k-points) on 16 vCPUs (AMD EPYC), summing to 1.9 min.", "Together these used 3.8 vCPU-hours."]}}